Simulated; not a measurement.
{"formula": "TbPuPBr2", "space_group": "P3m1", "property": "electric field gradients and quadrupole couplings", "method": {"name": "r²SCAN+rVV10", "program": "our DFT code", "known_error": "In our tests on 74 crystals, none a known magnet or with a U, 83 quadrupole couplings lay typically 10% from the measured ones, but small ones can be far off, and in four salts with nearly degenerate d orbitals Fe's Mössbauer splittings were mostly 1.6 to 3 times too large."}, "notes": ["The gradients are for atoms at rest. Vzz is the tensor's principal value of largest size. A coupling is the size of eQVzz/h, for the isotope's tabulated quadrupole moment Q (Stone, IAEA, INDC(NDS)-0833, 2021). A site's number counts its element's sites in the structure's order.", "Spin–orbit coupling is left out, which can move the gradients at and beside Pu. In our tests it moved some heavy elements' by next to nothing, and Bi's in Bi₂Se₃ by over half.", "The gradients are those of the magnetic state, whose order, uneven filling of the orbitals or slight distortion can give a site a gradient or an asymmetry that the structure's symmetry forbids. Where it makes a site's atoms differ, the largest is given. An NQR line leaves out the hyperfine field of that order, which would split it.", "In our tests on five metals of lanthanides with 4f in the core, each relaxed in both codes, our DFT code's and VASP's gradients at atoms other than the lanthanide and Pt differed by up to a quarter, and small ones and their asymmetries by more.", "Any hyperfine field from the 4f moments of Tb is left out.", "The remaining notes are on the crystal's structure and ground state.", "Tb is calculated as trivalent, with its 4f electrons held in the core, so their moment and levels are left out. Its PAW file is pslibrary's, regenerated with an added f projector that was set by agreement with VASP.", "A partly filled 5f shell has several states in r²SCAN, and a calculation can end in one that is up to 0.1 eV per atom above the lowest, with another gap and another ranking of the magnetic orders. In our tests, r²SCAN's volumes for metals with moments on plutonium ran from 6% too small to 10% too large.", "The ground state's moments on plutonium are the spins alone, without the orbital moments that spin–orbit coupling brings. The real moments on plutonium, and their order, may be quite different, and in many such metals they vanish.", "DFT can miss strong correlation in the 5f bands of plutonium, so the real states at the Fermi level may be quite different.", "Without a U, r²SCAN+rVV10 can turn an insulating oxide or halide with moments into a metal.", "The ground state's values with spin–orbit coupling are our DFT code's without it, plus the changes that VASP finds in r²SCAN, since our DFT code can't add it with our PAW files that hold 4f electrons in the core.", "r²SCAN+rVV10 can give a metal moments that are too large, or that the real one lacks, and can choose the wrong order."], "caution": "Some of these results are doubtful; see the notes after them.", "values": {"sites": {"Tb": {"Vzz_1e21_V_per_m2": null}, "Pu": {"Vzz_1e21_V_per_m2": null}, "P": {"Vzz_1e21_V_per_m2": 0.04}, "Br1": {"Vzz_1e21_V_per_m2": 0.71, "asymmetry": 0.0, "Vzz_axis": "along c", "isotope": "79Br", "quadrupole_coupling_size_MHz": 5.26, "highest_NQR_line_MHz": 2.63}, "Br2": {"Vzz_1e21_V_per_m2": -0.5, "asymmetry": 0.0, "Vzz_axis": "along c", "isotope": "79Br", "quadrupole_coupling_size_MHz": 3.71, "highest_NQR_line_MHz": 1.85}}}, "structure": {"cell": {"a": 4.005, "c": 9.944}, "sites": [["Tb", "1a", 0, 0, 0], ["Pu", "1b", "1/3", "2/3", 0.3167], ["P", "1c", "2/3", "1/3", 0.1541], ["Br", "1a", 0, 0, 0.5058], ["Br", "1b", "1/3", "2/3", 0.8197]], "relaxed_in": "r²SCAN+rVV10", "starting_structure": "a calculated one from the Open Quantum Materials Database"}, "ground_state": {"method": "r²SCAN+rVV10", "program": "our DFT code", "energy_above_hull_meV_per_atom": 0, "magnetic_order_without_4f_moments": "ferromagnetic", "kind_of_order_is_decided_in_this_method": false}, "notes_on_the_results": {"notes": ["In 10²¹ V/m², Vzz comes out as +0.01 (asymmetry 0.00) at Tb. That isn't given as a value, since the 4f electrons are frozen as a round shell, which leaves out their own gradient.", "In 10²¹ V/m², Vzz comes out as −11.7 (asymmetry 0.00) at Pu. That isn't given as a value, since the f shell may be partly filled, and this calculation can't be relied on for which of its orbitals are filled.", "By Löwdin's projections, Br1's p orbital along the axis of Vzz holds 1.76 electrons, and the two across it 1.73 each on average; Br2's p orbital along the axis of Vzz holds 1.78 electrons, and the two across it 1.78 each on average. These counts move charge from anions to cations, so they compare only between sites with like neighbours, and to about 0.03 electron. In our tests an imbalance of under 0.2 electron followed the gradient poorly.", "At P, a coarser mesh of k-points may change the gradient by up to a quarter, or by 0.04 × 10²¹ V/m² where it is small.", "At P the asymmetry comes out as 0.00. Only Vzz is given as a value, and it shows only that the gradient is near zero, since in a metal so small a one may be mostly the k-mesh's noise.", "The remaining notes are on the crystal's structure and ground state.", "The magnetic order is undecided, since the lowest states are too close to rank with confidence.", "Spin–orbit coupling takes the ground state's density of states at the Fermi level from 0.33 to 0.42 per eV per atom."]}, "run_times": {"this_property": ["Our DFT code, r²SCAN+rVV10 single point with electric field gradients, 2 runs (5 atoms, spin-polarised): 59 s (3,087 k-points) and 67 s (1,701 k-points) on 16 vCPUs.", "Our DFT code, r²SCAN+rVV10 single point (5 atoms, 576 k-points, spin-polarised): 1.8 min on 4 vCPUs (Intel Xeon).", "Together these used 41 vCPU-minutes."]}}